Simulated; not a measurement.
{"subject": "Diffusion of one C adatom on bare Ge(100), with buckled dimers (p(2×2))", "series": ["Adatoms on bare Ge(100), with buckled dimers (p(2×2)), in which the adatom changes", "C adatoms on bare faces of compounds and semiconductors, in which the substrate changes"], "substrate": "The cell has Ge₅₆H₁₆ and one adatom, in 11.31 × 11.31 Å at 90°, and is 25.2 Å high. The slab was cut from the bulk crystal, with 7 atomic layers and an H-capped back. The lowest 2 layers and their H are held. Its lattice constants are r²SCAN+rVV10's. The p(2×2) buckling stands in for the real face's closely related c(4×2). The clean slab was relaxed in each semilocal method, also from one random shake, after which it distorted by up to 0.13 Å in PBEsol (which lowers the cell by 0.02 eV). Each method keeps its own lowest structure, and the others' began from r²SCAN+rVV10's.", "method": {"r²SCAN+rVV10": "Plane-wave PAW in the DFT code, with a cutoff of 510 eV (the middle of a smooth one), 2 × 2 k-points shifted off Γ, Gaussian smearing of 0.01 eV extrapolated to zero, and a dipole correction. Spin is collinear, with a free moment. Each site and saddle is converged to 0.03 eV/Å on DFT's own forces, and each saddle's DFT curvature along its path is negative or nearly zero, unless a doubt says otherwise. Forces had an SCF tolerance of 1e-6 eV an atom, which is looser than the default. Each energy had the default, and the program's search for lower electronic states.", "rev-vdW-DF2": "Converged in the same way in the same cell, with a cutoff of 510 eV. r²SCAN+rVV10's points didn't give its barriers, so it had a search of its own, from those paths.", "PBEsol": "Converged in the same way in the same cell, with a cutoff of 510 eV. Its points began at r²SCAN+rVV10's, and it had no search of its own for other sites or paths.", "HSE06+D3(BJ)": "Single points on r²SCAN+rVV10's structures, at 510 eV, with the search for lower electronic states. D3 has its published weights, under which its coefficients can jump along a path, so the barriers are HSE06's without it. Only each route's highest saddle was repeated.", "search": "The learned potential PET-MAD-S v1.6.0, corrected to this case's 140 r²SCAN+rVV10 points, proposed the structures. From 19 unlike places it found 4 sites and traced 16 paths between sites. Exchange with the surface's atoms isn't covered. Every energy here is DFT's, but which sites a saddle joins, and the stability of each point in other directions, rest on that corrected potential. Further rounds let routes stop at minima beneath the surface that lie above the lowest site, but DFT converged no lower route, so the sites and routes are the earlier rounds'.", "left_out": "The energies have no zero-point or thermal part, and no spin–orbit coupling. The cell is neutral, and the surface has no defects but those named."}, "known_errors": ["Against 87 measured barriers on flat faces, mostly of metals, r²SCAN+rVV10's median error is 26% (0.08 eV), more often too high than too low, which misses our mark of 20%. Between cases that share an adatom or a substrate and differ by over 0.1 eV, it has the right order in 169 of 186 pairs, with a mean error of 47% of the mean difference. The measurements have errors too, and those of different laboratories sometimes differ severalfold. Only 9 of them aren't on metals (Ge(001), Si(001), TiO2(110), graphene), and there the median error is 31% (0.09 eV), or 26% in PBEsol.", "Against 26 measured adsorption energies of metal atoms, nearly all on metals, r²SCAN+rVV10's median error is 26% (0.53 eV; always guessing the measured median gives 15%), and it binds too strongly in 21. That misses our mark of 10%.", "A harder search from other starts, begun on another potential, was made for 19 random cases of this sort (4 slower ones, on the less symmetric faces above all, had not ended, and may do worse). It changed 1 of 18 barriers by over 0.03 eV (+0.12 eV), and 3 more had a value in only one of the searches. Rearranged structures are only met by chance, and it met one over 0.1 eV below the usual search's lowest in 4 of those cases. In one its lowest site was 0.1 eV (3%) lower.", "Thicker or wider slabs of this sort weren't tried with an adatom."], "meanings": "An adsorption energy is from the clean slab and the free atom, and is negative where the atom binds. A barrier for hopping is the highest saddle on the lowest route that was found from the adatom's lowest site to a copy of it, less that site's energy. A structure counts as rearranged, and not as a site, if an atom of the slab has left its place, or if the adatom lies over 2 Å below where it would touch the slab from above (by covalent radii).", "doubts": ["Some of these results are doubtful; see the notes after them."], "energies_eV": {"barrier for hopping, in the easiest direction": {"rev-vdW-DF2": 1.13}, "barrier for hopping, in any other direction": {"rev-vdW-DF2": 1.396}, "adsorption energy": {"rev-vdW-DF2": -5.268}, "adsorption energy in the rearranged structure": {"r²SCAN+rVV10": -5.329}}, "not_found": ["The barrier for hopping in the easiest direction isn't given in r²SCAN+rVV10, as its search traced no route from its lowest known site. ", "The barrier for hopping in any other direction isn't given in r²SCAN+rVV10, as its search traced no route from its lowest known site. ", "The barrier for hopping in the easiest direction isn't given in PBEsol and HSE06, as it only repeated a site that isn't r²SCAN+rVV10's lowest.", "The barrier for hopping in any other direction isn't given in PBEsol and HSE06, as it only repeated a site that isn't r²SCAN+rVV10's lowest.", "The adsorption energy isn't given in r²SCAN+rVV10, as a site from another search is lower.", "The adsorption energy isn't given in PBEsol and HSE06+D3(BJ), as it only repeated a site that isn't r²SCAN+rVV10's lowest."], "sites_and_saddles_in_r²SCAN+rVV10": {"lowest site": {"nearest_neighbours_A": "2 Ge at 1.87, 1 Ge at 1.96", "height_over_the_clean_slab's_outermost_atom_A": -0.21, "most_displaced_atom_of_the_slab": "Ge, by 0.71 Å", "adatom's_Bader_charge_e": -1.38, "adatom's_Hirshfeld_moment_muB": 0.0, "highest_filled_and_lowest_empty_level_at_the_sampled_k_points_from_the_vacuum_eV": {"r²SCAN+rVV10": [-5.04, -4.55], "HSE06+D3(BJ)": [-5.13, -4.32]}, "atoms_around_the_adatom_A": "C 0.00 0.00 0.00; Ge 0.84 1.66 0.07; Ge 0.27 -0.50 -1.79; Ge -1.60 -1.00 0.52; Ge -1.26 0.90 -3.03; Ge -3.37 0.47 -0.56; Ge -0.86 3.58 0.32; Ge -2.37 2.49 -1.39; Ge 1.85 -2.00 -2.86; Ge -2.31 -2.98 -1.28; Ge 2.96 2.38 -1.32"}, "saddle of the hop in the easiest direction, whose barrier isn't given": {"nearest_neighbours_A": "1 Ge at 1.96, 1 Ge at 1.97, 1 Ge at 2.11, 1 Ge at 2.12", "height_over_the_clean_slab's_outermost_atom_A": -0.15, "most_displaced_atom_of_the_slab": "Ge, by 1.07 Å, with its neighbours 1 C at 2.11, 1 Ge at 2.53, 1 Ge at 2.83 Å", "adatom's_Bader_charge_e": -1.35, "adatom's_Hirshfeld_moment_muB": 0.0, "highest_filled_and_lowest_empty_level_at_the_sampled_k_points_from_the_vacuum_eV": {"r²SCAN+rVV10": [-5.03, -4.84], "HSE06+D3(BJ)": [-5.09, -4.71]}, "adatom's_rough_share_of_the_motion_along_the_path": 0.29, "atoms_around_the_adatom_A": "C 0.00 0.00 0.00; Ge 1.95 -0.13 0.17; Ge -1.52 -1.23 -0.19; Ge -0.58 2.01 0.26; Ge 0.45 -0.88 -1.88; Ge -2.34 1.58 -1.51; Ge -1.04 0.43 -3.24; Ge -3.60 0.12 0.19; Ge 3.08 1.61 -1.48"}, "saddle of the hop in another direction, whose barrier isn't given": {"nearest_neighbours_A": "1 Ge at 1.93, 1 Ge at 1.99, 1 Ge at 2.00", "height_over_the_clean_slab's_outermost_atom_A": -1.02, "most_displaced_atom_of_the_slab": "Ge, by 1.24 Å, with its neighbours 1 C at 2.00, 1 Ge at 2.48, 1 Ge at 2.51, 1 Ge at 2.57 Å", "adatom's_Bader_charge_e": -1.29, "adatom's_Hirshfeld_moment_muB": 0.0, "highest_filled_and_lowest_empty_level_at_the_sampled_k_points_from_the_vacuum_eV": {"r²SCAN+rVV10": [-4.92, -4.57], "HSE06+D3(BJ)": [-4.97, -4.39]}, "adatom's_rough_share_of_the_motion_along_the_path": 0.32, "atoms_around_the_adatom_A": "C 0.00 0.00 0.00; Ge -1.79 -0.18 -0.71; Ge -0.15 1.98 0.15; Ge 1.25 -1.55 0.18; Ge 0.33 -1.04 -2.07; Ge -3.44 -0.84 1.02; Ge -2.63 1.73 -2.07; Ge 1.59 3.34 -0.77; Ge 1.57 0.49 -3.50; Ge 3.56 -1.24 1.11; Ge 3.02 1.85 -2.04"}, "rearranged structure": {"place": "beneath the surface", "nearest_neighbours_A": "2 Ge at 1.97, 1 Ge at 1.99, 1 Ge at 2.29", "height_over_the_clean_slab's_outermost_atom_A": -0.98, "most_displaced_atom_of_the_slab": "Ge, by 1.30 Å, with its neighbours 1 C at 1.99, 1 Ge at 2.48, 1 Ge at 2.90 Å", "adatom's_Bader_charge_e": -1.38, "adatom's_Hirshfeld_moment_muB": 0.0, "highest_filled_and_lowest_empty_level_at_the_sampled_k_points_from_the_vacuum_eV": {"r²SCAN+rVV10": [-5.0, -4.47]}, "atoms_around_the_adatom_A": "C 0.00 0.00 0.00; Ge 0.74 1.57 -0.94; Ge -1.67 -0.83 -0.66; Ge 0.84 0.47 1.74; Ge 1.59 -1.57 0.53; Ge -0.57 -2.39 -2.26; Ge 2.40 0.38 -2.34; Ge 2.81 2.32 0.32; Ge 0.67 -3.66 -0.59; Ge 3.67 -0.82 -0.64; Ge 0.83 -0.95 -3.63; Ge -3.36 0.51 -1.96; Ge -0.63 3.33 -2.02; Ge -2.58 -2.98 0.24"}}, "in_the_other_searches": {"rev-vdW-DF2": {"lowest site": {"nearest_neighbours_A": "1 Ge at 1.85, 2 Ge at 1.96", "size_of_the_adatom's_moment_muB": 0.0}, "saddle of the easiest hop": {"nearest_neighbours_A": "1 Ge at 1.84, 1 Ge at 1.91", "size_of_the_adatom's_moment_muB": 0.0}}}, "clean_surface": {"band_edges_on_a_Γ_centred_2x2_mesh_from_the_vacuum_eV": {"r²SCAN+rVV10": [-4.95, -4.65], "HSE06+D3(BJ)": [-5.05, -4.41]}, "the_same_at_the_k_points_of_the_adatom's_runs,_which_can_miss_the_edges": {"r²SCAN+rVV10": [-5.0, -4.58], "HSE06+D3(BJ)": [-5.1, -4.34]}}, "free_atom": {"moment_muB": {"r²SCAN+rVV10": 2.0, "rev-vdW-DF2": 2.0, "PBEsol": 2.0, "HSE06+D3(BJ)": 2.0}}, "notes_on_the_results": {"doubts": ["In PBEsol another search's lowest site relaxed into a rearranged structure, 0.39 eV under its own. So its barriers are those of a metastable adatom.", "The search in rev-vdW-DF2 ended with a site or path that DFT hadn't converged and that might change a barrier.", "r²SCAN+rVV10 converged on a lower minimum than the one given, which the search's last paths don't include, so it may have missed a lower site.", "rev-vdW-DF2 converged on a lower saddle than the one given, which the search's last paths don't include, so it may have missed a lower route.", "rev-vdW-DF2 converged on a lower minimum than the one given, which the search's last paths don't include, so it may have missed a lower site.", "The search met a structure in which the atom has gone beneath the surface, or displaced or reacted with its atoms, and which is 0.78 eV lower in r²SCAN+rVV10 and 0.38 eV lower in rev-vdW-DF2. So any barriers are those of a metastable adatom, and the barrier to that structure, which wasn't calculated, may be lower.", "In r²SCAN+rVV10 and rev-vdW-DF2 a path between sites that is lower than the hop leads down into a rearranged structure, on the corrected potential. It wasn't counted as a hop, so the atom may well sink or react before it hops, and no rates are given.", "For the saddle of the hop in another direction, the program warned in HSE06+D3(BJ) that D3's coefficients switch near this geometry, which affects the adsorption energy."]}, "run_times": ["r²SCAN+rVV10 relaxation of a clean slab (72 atoms): 146 s on 16 vCPUs (AMD EPYC).", "search for sites and paths on the learned potential PET-MAD-S v1.6.0 (73 atoms): 884 s on 8 vCPUs (Intel Xeon).", "r²SCAN+rVV10 single points that steer the search in the DFT code, 30 runs (73 atoms): 132 to 1,157 s each on 16 vCPUs (AMD EPYC, AMD EPYC 9755, Intel Xeon, Intel Xeon 6975P-C).", "search for sites and paths on the learned potential PET-MAD-S v1.6.0, corrected to the DFT points so far, 21 runs (73 atoms): 634 to 10,492 s each on 16 vCPUs (AMD EPYC, Intel Xeon).", "r²SCAN+rVV10 points that settle a minimum, and its search for lower states, in the DFT code, 4 runs (73 atoms): 902 to 1,317 s each on 16 vCPUs (AMD EPYC, Intel Xeon).", "r²SCAN+rVV10 points that settle a saddle, and its search for lower states, in the DFT code, 9 runs (73 atoms): 425 to 1,560 s each on 16 vCPUs (AMD EPYC, Intel Xeon).", "search for sites and paths on the learned potential PET-MAD-S v1.6.0, corrected to the DFT points so far, 6 runs (73 atoms): 838 to 7,371 s each on 8 vCPUs (AMD EPYC).", "r²SCAN+rVV10 single point of a clean slab, with the search for lower states, in the DFT code (72 atoms): 133 s on 16 vCPUs (AMD EPYC).", "r²SCAN+rVV10 states of a free atom in the DFT code (1 atoms): 70 s on 8 vCPUs (Intel Xeon).", "r²SCAN+rVV10 single point of a clean slab, for its band edges, in the DFT code (72 atoms): 8 s on one H100.", "rev-vdW-DF2 relaxation of a clean slab, 2 runs (72 atoms): 37 to 147 s each on 16 vCPUs (AMD EPYC).", "rev-vdW-DF2 single point of a clean slab, with the search for lower states, in the DFT code (72 atoms): 95 s on 16 vCPUs (AMD EPYC).", "rev-vdW-DF2 states of a free atom in the DFT code (1 atoms): 228 s on 8 vCPUs (AMD EPYC 9755).", "rev-vdW-DF2 points that settle a minimum, and its search for lower states, in the DFT code, 7 runs (73 atoms): 281 to 1,255 s each on 16 vCPUs (AMD EPYC, AMD EPYC 9755, Intel Xeon, Intel Xeon 6975P-C, Intel Xeon Platinum 8259CL).", "rev-vdW-DF2 points that settle a saddle, and its search for lower states, in the DFT code, 13 runs (73 atoms): 203 to 1,313 s each on 16 vCPUs (AMD EPYC, AMD EPYC 9755, Intel Xeon, Intel Xeon 6975P-C).", "rev-vdW-DF2 single points that steer the search in the DFT code, 27 runs (73 atoms): 83 to 503 s each on 16 vCPUs (AMD EPYC, AMD EPYC 9755, Intel Xeon, Intel Xeon 6975P-C, Intel Xeon Platinum 8259CL).", "rev-vdW-DF2 single points that steer the search in the DFT code, 69 runs (73 atoms): 11 to 40 s each on one H100.", "rev-vdW-DF2 points that settle a minimum, and its search for lower states, in the DFT code, 10 runs (73 atoms): 45 to 85 s each on one H100.", "rev-vdW-DF2 points that settle a saddle, and its search for lower states, in the DFT code, 18 runs (73 atoms): 37 to 184 s each on one H100.", "PBEsol relaxation of a clean slab, 2 runs (72 atoms): 24 to 127 s each on 16 vCPUs (AMD EPYC).", "PBEsol single point of a clean slab, with the search for lower states, in the DFT code (72 atoms): 81 s on 16 vCPUs (AMD EPYC).", "PBEsol states of a free atom in the DFT code (1 atoms): 78 s on 8 vCPUs (Intel Xeon).", "PBEsol points that settle a minimum, and its search for lower states, in the DFT code (73 atoms): 345 s on 16 vCPUs (Intel Xeon).", "PBEsol points that settle a saddle, and its search for lower states, in the DFT code, 3 runs (73 atoms): 345 to 563 s each on 16 vCPUs (Intel Xeon).", "HSE06+D3(BJ) single point of a clean slab, with the search for lower states, in the DFT code (72 atoms): 41 s on one H200.", "HSE06+D3(BJ) states of a free atom in the DFT code (1 atoms): 157 s on 8 vCPUs (AMD EPYC 9755).", "HSE06+D3(BJ) single point of a clean slab, for its band edges, in the DFT code (72 atoms): 12 s on one H200.", "HSE06+D3(BJ) single points, with the search for lower states, in the DFT code (73 atoms): 88 s on one H100.", "r²SCAN+rVV10 points that settle a minimum, and its search for lower states, in the DFT code (73 atoms): 35 s on one H100.", "PBEsol points that settle a minimum, and its search for lower states, in the DFT code (73 atoms): 32 s on one H100."]}